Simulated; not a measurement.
{"formula": "Ti2Ni3Pt4", "space_group": "C2/m", "property": "orbital make-up of the electronic states", "method": {"name": "r²SCAN, with Löwdin's projections of the states", "program": "our DFT code", "known_error": "In our tests on 61 crystals, our DFT code and VASP agreed within 0.05 eV on a centre and 1 point on a share nine times in ten, but another choice of orbitals often changes a share by 10 to 60% of itself, and typically moves a centre by 0.1 eV, or by 0.3 for an early metal's d and 0.7 for a metal's p."}, "notes": ["Our DFT code projects the states on free atoms' orbitals, made orthogonal by Löwdin's method, and our own script averages over energy, so counts and shares are approximate.", "A shell's centre is the mean energy of the middle 80% of its filled states, over all its element's atoms, and its marks are the means around their 10% and 90% points. Its count includes its share of the bonds, so a formally empty shell has one too.", "Energies are from the Fermi level, and states are counted down to −12 eV, or −17 for Ti 3d. A shell may have gaps between its marks, so its centre is a mean and needn't be a level. Weight in a distant band can pull a mark far out, and the centre too.", "Densities of states are of both spins, and are converged to about 5%, except beside narrow peaks and in dips. Those at the Fermi level are averaged over about 0.1 eV, so beside a steep edge they take in its tail.", "The rest of the states lies in shells that aren't named, such as most elements' outer s, or in no orbital, as between the atoms. Most metals' empty p shells aren't projected on, so their neighbours' counts and shares take in part of that weight.", "These states are calculated without spin–orbit coupling, which would split Pt 5d.", "The remaining notes are on the crystal's structure and ground state.", "r²SCAN can give a metal moments that are too large, or that the real one lacks, and can choose the wrong order."], "caution": "The crystal's structure or ground state is in some doubt; see the notes after the results.", "structure": {"cell": {"a": 8.436, "b": 3.827, "c": 7.98, "beta": 107.47}, "sites": [["Ti", "4i", 0.3295, 0, 0.7739], ["Ni", "2a", 0, 0, 0], ["Ni", "4i", 0.3366, 0, 0.4557], ["Pt", "4i", 0.0086, 0, 0.3365], ["Pt", "4i", 0.3352, 0, 0.1113]], "relaxed_in": "r²SCAN", "starting_structure": "a calculated one from the Alexandria database"}, "values": {"filled_shells": {"Ti 3d": {"electrons_per_atom": 2.8, "centre_eV": -2.7, "lower_mark_eV": -5.7, "upper_mark_eV": -0.4}, "Ni 3d": {"electrons_per_atom": 8.8, "centre_eV": -1.74, "lower_mark_eV": -3.9, "upper_mark_eV": -0.6}, "Pt 5d": {"electrons_per_atom": 8.9, "centre_eV": -3.98, "lower_mark_eV": -5.9, "upper_mark_eV": -1.4}}, "states_at_the_fermi_level_per_eV_per_atom": 0.75, "mean_states_per_eV_per_atom_in_ranges_from_the_fermi_level": {"−1.5 to 0 eV": 1.39, "−0.3 to 0 eV": 0.9, "0 to 0.3 eV": 0.83, "0 to 1.5 eV": 0.6}, "shares_at_the_fermi_level_percent": {"Ni 3d": 39, "Ti 3d": 24, "Pt 5d": 22, "the rest": 15}, "states_at_the_fermi_level_per_eV_per_atom_of_its_element": {"Ti 3d": 0.8, "Ni 3d": 0.87, "Pt 5d": 0.38}}, "ground_state": {"method": "r²SCAN", "program": "our DFT code", "energy_above_hull_meV_per_atom": 73, "magnetic_order": "ferromagnetic", "kind_of_order_is_decided_in_this_method": false}, "notes_on_the_results": {"notes": ["Within 1.5 eV of the Fermi level the density of states, per eV and atom and averaged over about 0.1 eV, is highest (2.04) at −1.30 eV. Within 1.5 eV of the Fermi level it is lowest (0.33) at +0.95 eV.", "The remaining notes are on the crystal's structure and ground state.", "The magnetic order is undecided, since the lowest states are too close to rank with confidence."]}, "run_times": {"this_property": ["Our DFT code, r²SCAN single point with density of states (9 atoms, 500 k-points, 3,249-point k-mesh for the density of states, spin-polarised): 72 s on 16 vCPUs (AMD EPYC)."]}}